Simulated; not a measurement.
{"formula": "Tl2UCl6", "space_group": "C2/m", "property": "band gap", "method": {"name": "HSE06, without phonons or spin–orbit coupling", "program": "dft", "known_error": "We have no test on such magnets, and in our tests on four magnetic dioxides of actinides HSE06 missed the measured gap by 0.3 eV on average."}, "notes": ["The least direct gap is taken within one spin.", "Spin–orbit coupling, which is left out, may narrow this gap.", "In our tests on 202 insulators with thallium, it took 0.15 eV off the gap in the median, and up to 1.0.", "Coordinates of k are in the reciprocal axes of the conventional cell.", "The remaining notes are on the crystal's structure and ground state.", "The ground state's moments on uranium are the spins alone, without the orbital moments that spin–orbit coupling brings. The real moments on uranium, and their order, may be quite different, or they may vanish.", "r²SCAN+U can choose the wrong magnetic order, or give one to a crystal that really has none."], "caution": "The crystal's structure or ground state is in some doubt; see the notes after the results.", "values": {"band_gap_eV": 3.19, "gap_type": "indirect", "valence_top_at": "zone-boundary point k = (0, 0, 0.5)", "conduction_bottom_at": "Γ", "least_direct_gap_eV": 3.22, "least_direct_gap_at": "zone-boundary point k = (0, 0, 0.5)", "band_gap_with_spin_orbit_eV": null, "sizes_of_the_largest_moments_within_atomic_spheres_μB": {"U": 1.86}}, "structure": {"cell": {"a": 12.377, "b": 7.271, "c": 6.341, "beta": 95.2}, "sites": [["Tl", "4i", 0.3219, 0, 0.7381], ["U", "2a", 0, 0, 0], ["Cl", "4i", 0.1426, 0, 0.3298], ["Cl", "8j", 0.1144, 0.2556, 0.8254]], "relaxed_in": "r²SCAN+U (U = 1 eV on uranium)", "starting_structure": "a calculated one from the Open Quantum Materials Database"}, "ground_state": {"method": "r²SCAN+U", "program": "dft", "energy_above_hull_meV_per_atom": 10, "band_gap_eV": 1.85, "band_gap_with_spin_orbit_eV": 1.53, "magnetic_order": "ferromagnetic", "kind_of_order_is_decided_in_this_method": false}, "notes_on_the_results": {"notes": ["Both edges belong to the majority spin.", "HSE06 with spin–orbit coupling isn't set up here for magnets. The change that the coupling makes in r²SCAN+U would leave a gap of 2.88 eV, but what it does to this partly filled shell there needn't hold in HSE06.", "The remaining notes are on the crystal's structure and ground state.", "The crystal's relaxation moved far from the starting structure.", "Started from a learned potential's guess instead, DFT relaxes the crystal into another form, with space group C2/m and 31.62 Å³ per atom, which is 3 meV per atom lower.", "The crystal lies 10 meV per atom above another structure of this formula, one from Alexandria in space group P2_1/c.", "The magnetic order is undecided, since the lowest states are too close to rank with confidence."]}, "run_times": {"this_property": ["HSE06 single point with band energies, 2 runs (9 atoms, 36 k-points, bands at 6 k-points, spin-polarised): 5.4 to 14 min each on 16 vCPUs (Intel Xeon).", "PBEsol+U single point, 2 runs (9 atoms, 8 k-points, spin-polarised): 9 to 81 s each on 4 vCPUs (Intel Xeon).", "PBEsol+U search for the lowest filling of the orbitals (9 atoms, 8 k-points, spin-polarised, light settings): 2.0 min on 4 vCPUs (Intel Xeon).", "Together these used 5.5 vCPU-hours."]}}